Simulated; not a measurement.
{"material": "amorphous B₀.₆Ge₀.₄O₁.₇ on GaN", "family": "amorphous insulators on GaN and silicon carbide", "design": {"channel": "GaN", "host": "B", "guest": "Ge", "share": 0.4, "nitrogen": 0}, "what": "one periodic stack of amorphous B₀.₆Ge₀.₄O₁.₇ and GaN(0001), with two interfaces", "formula": "Ga120B28Ge19H18N120O89", "method": "Quenched from the melt with the learned potential PET-MAD, and partly relaxed in r²SCAN with the channel's inner planes held. The barriers use this stack's line-up, HSE06 edges for the channel, and dielectric-dependent PBE0 edges for the vibrating glass. The channel is two mirrored halves, whose backs are capped with hydrogen and face each other across a gap.", "check_against_measurements": {"summary": "Barriers for holes were compared with 18 photoemission values from three groups, mostly of simple oxides on GaN. A change of insulator within one group's values was 0.63 eV off, against 1.03 eV for predicting no change, but among the metal oxides alone it was hardly better than predicting no change. Barriers for electrons failed the same check (1.6 eV off, no better than no change), and oxynitrides, the interface's own dipole and the other properties are unchecked.", "properties": {"barrier for holes": {"bar": "missed, with an error in a change of 0.63 eV, where 0.5 was allowed and predicting no change gives 1.03", "least_change_taken_as_resolved": "0.65 eV"}}, "failed": {"barrier for electrons": "an error in a change of 1.63 eV, against a bar of 0.50 and 1.60 for predicting no change"}}, "known_limit": "Against 12 measured cases on GaN and SiC, ten of this method's conduction edges were within about 0.8 eV, as often high as low. MgO's was about 3 eV too low, and that of an oxide of Al and Ti 1.5 eV too high. So a change in the barrier for electrons between insulators was no better than predicting none.", "caveats": ["By our own rule, a cell is partly crystallised if its cations' strongest Bragg peak is over half a perfect crystal's. Glassy ones have 0.15 to 0.4 of it, and some lie between.", "The hybrid's gaps of these glasses can miss those of real films by about 2 eV either way. Silica's is 9.9 eV against a measured 8.9 (Afanas'ev and Stesmans, 2000), and MgO's barriers on GaN are 2.3 eV for holes and 0.1 for electrons, against a measured 1.2 and 2.8 (Supardan and colleagues, 2019)."], "quench_ps": 14.1, "partly_crystallised": false, "strongest_bragg_peak_of_the_cations": 0.185, "barriers_ev": {"electrons": 2.662, "holes": 2.725}, "r2scan_gap_at_one_k_point_ev": 2.372, "largest_force_left_ev_angstrom": 0.059, "structure_from_learned_potential": {"lattice_angstrom": [[9.567, 5.524, 0.0], [-9.567, 5.524, 0.0], [0.0, 0.0, 48.245]], "sites_fractional": [["Ga", 0.0052, 0.5001, 0.5813], ["Ga", 0.165, 0.836, 0.5798], ["Ga", 0.9949, 0.9927, 0.5821], ["Ga", 0.1688, 0.3269, 0.5819], ["Ga", 0.3376, 0.6713, 0.5792], ["Ga", 0.3291, 0.1681, 0.5784], ["Ga", 0.5014, 0.4991, 0.5814], ["Ga", 0.6632, 0.8339, 0.5816], ["Ga", 0.4974, 0.0058, 0.5812], ["Ga", 0.6642, 0.3342, 0.5836], ["Ga", 0.833, 0.6674, 0.58], ["Ga", 0.8333, 0.1786, 0.583], ["N", 0.168, 0.6676, 0.5685], ["N", 0.3312, 0.0023, 0.5667], ["N", 0.1591, 0.1597, 0.5669], ["N", 0.3327, 0.5002, 0.569], ["N", 0.4998, 0.8393, 0.5677], ["N", 0.4974, 0.3322, 0.5671], ["N", 0.6649, 0.668, 0.5678], ["N", 0.8308, 0.0057, 0.5707], ["N", 0.6655, 0.1701, 0.5684], ["N", 0.8364, 0.4986, 0.5694], ["N", 0.9991, 0.832, 0.5663], ["N", 0.006, 0.3351, 0.5687], ["Ga", 0.1664, 0.6667, 0.5275], ["Ga", 0.3334, 0.0004, 0.5271], ["Ga", 0.1652, 0.1653, 0.5272], ["Ga", 0.3333, 0.4992, 0.528], ["Ga", 0.5006, 0.835, 0.5275], ["Ga", 0.5003, 0.3332, 0.5274], ["Ga", 0.6662, 0.6667, 0.5277], ["Ga", 0.8333, 0.0014, 0.5289], ["Ga", 0.6666, 0.1675, 0.5282], ["Ga", 0.8333, 0.4992, 0.5283], ["Ga", 0.0001, 0.8337, 0.527], ["Ga", 0.0008, 0.333, 0.5281], ["N", 0.0, 0.5, 0.5145], ["N", 0.1667, 0.8333, 0.5145], ["N", 0.0, 0.0, 0.5145], ["N", 0.1667, 0.3333, 0.5145], ["N", 0.3333, 0.6667, 0.5145], ["N", 0.3333, 0.1667, 0.5145], ["N", 0.5, 0.5, 0.5145], ["N", 0.6667, 0.8333, 0.5145], ["N", 0.5, 0.0, 0.5145], ["N", 0.6667, 0.3333, 0.5145], ["N", 0.8333, 0.6667, 0.5145], ["N", 0.8333, 0.1667, 0.5145], ["Ga", 0.0, 0.5, 0.4739], ["Ga", 0.1667, 0.8333, 0.4739], ["Ga", 0.0, 0.0, 0.4739], ["Ga", 0.1667, 0.3333, 0.4739], ["Ga", 0.3333, 0.6667, 0.4739], ["Ga", 0.3333, 0.1667, 0.4739], ["Ga", 0.5, 0.5, 0.4739], ["Ga", 0.6667, 0.8333, 0.4739], ["Ga", 0.5, 0.0, 0.4739], ["Ga", 0.6667, 0.3333, 0.4739], ["Ga", 0.8333, 0.6667, 0.4739], ["Ga", 0.8333, 0.1667, 0.4739], ["N", 0.1667, 0.6667, 0.4606], ["N", 0.3333, 1.0, 0.4606], ["N", 0.1667, 0.1667, 0.4606], ["N", 0.3333, 0.5, 0.4606], ["N", 0.5, 0.8333, 0.4606], ["N", 0.5, 0.3333, 0.4606], ["N", 0.6667, 0.6667, 0.4606], ["N", 0.8333, 1.0, 0.4606], ["N", 0.6667, 0.1667, 0.4606], ["N", 0.8333, 0.5, 0.4606], ["N", 0.0, 0.8333, 0.4606], ["N", 1.0, 0.3333, 0.4606], ["Ga", 0.1667, 0.6667, 0.4201], ["Ga", 0.3333, 1.0, 0.4201], ["Ga", 0.1667, 0.1667, 0.4201], ["Ga", 0.3333, 0.5, 0.4201], ["Ga", 0.5, 0.8333, 0.4201], ["Ga", 0.5, 0.3333, 0.4201], ["Ga", 0.6667, 0.6667, 0.4201], ["Ga", 0.8333, 1.0, 0.4201], ["Ga", 0.6667, 0.1667, 0.4201], ["Ga", 0.8333, 0.5, 0.4201], ["Ga", 0.0, 0.8333, 0.4201], ["Ga", 1.0, 0.3333, 0.4201], ["N", 0.0, 0.5, 0.4068], ["N", 0.1667, 0.8333, 0.4068], ["N", 0.0, 0.0, 0.4068], ["N", 0.1667, 0.3333, 0.4068], ["N", 0.3333, 0.6667, 0.4068], ["N", 0.3333, 0.1667, 0.4068], ["N", 0.5, 0.5, 0.4068], ["N", 0.6667, 0.8333, 0.4068], ["N", 0.5, 0.0, 0.4068], ["N", 0.6667, 0.3333, 0.4068], ["N", 0.8333, 0.6667, 0.4068], ["N", 0.8333, 0.1667, 0.4068], ["Ga", 0.0, 0.5, 0.3662], ["Ga", 0.1667, 0.8333, 0.3662], ["Ga", 0.0, 0.0, 0.3662], ["Ga", 0.1667, 0.3333, 0.3662], ["Ga", 0.3333, 0.6667, 0.3662], ["Ga", 0.3333, 0.1667, 0.3662], ["Ga", 0.5, 0.5, 0.3662], ["Ga", 0.6667, 0.8333, 0.3662], ["Ga", 0.5, 0.0, 0.3662], ["Ga", 0.6667, 0.3333, 0.3662], ["Ga", 0.8333, 0.6667, 0.3662], ["Ga", 0.8333, 0.1667, 0.3662], ["N", 0.1667, 0.6667, 0.353], ["N", 0.3333, 1.0, 0.353], ["N", 0.1667, 0.1667, 0.353], ["N", 0.3333, 0.5, 0.353], ["N", 0.5, 0.8333, 0.353], ["N", 0.5, 0.3333, 0.353], ["N", 0.6667, 0.6667, 0.353], ["N", 0.8333, 1.0, 0.353], ["N", 0.6667, 0.1667, 0.353], ["N", 0.8333, 0.5, 0.353], ["N", 0.0, 0.8333, 0.353], ["N", 1.0, 0.3333, 0.353], ["H", 0.3333, 1.0, 0.3318], ["H", 0.1667, 0.1667, 0.3318], ["H", 0.3333, 0.5, 0.3318], ["H", 0.5, 0.8333, 0.3318], ["H", 0.6667, 0.6667, 0.3318], ["H", 0.6667, 0.1667, 0.3318], ["H", 0.8333, 0.5, 0.3318], ["H", 0.0, 0.8333, 0.3318], ["H", 1.0, 0.3333, 0.3318], ["Ga", 0.9979, 0.4976, 0.9971], ["Ga", 0.1655, 0.83, 0.0073], ["Ga", 0.9951, 0.9981, 0.0028], ["Ga", 0.1632, 0.3284, 0.9996], ["Ga", 0.3345, 0.6672, 0.0003], ["Ga", 0.3287, 0.1631, 0.0005], ["Ga", 0.502, 0.495, 0.9992], ["Ga", 0.6547, 0.8254, 0.9979], ["Ga", 0.4988, 0.9977, 0.0001], ["Ga", 0.6612, 0.331, 0.0015], ["Ga", 0.8303, 0.6695, 0.0], ["Ga", 0.8284, 0.1677, 0.9984], ["N", 0.1636, 0.6617, 0.0133], ["N", 0.3316, 0.9978, 0.0137], ["N", 0.1625, 0.1628, 0.0147], ["N", 0.3332, 0.4961, 0.012], ["N", 0.4973, 0.8339, 0.0145], ["N", 0.4944, 0.3273, 0.0143], ["N", 0.6632, 0.6647, 0.0134], ["N", 0.8251, 0.9962, 0.0115], ["N", 0.6636, 0.1664, 0.0141], ["N", 0.8315, 0.5008, 0.0116], ["N", 0.9994, 0.8323, 0.0149], ["N", 0.9975, 0.3332, 0.0123], ["Ga", 0.1664, 0.6637, 0.0542], ["Ga", 0.3353, 0.0017, 0.0545], ["Ga", 0.1667, 0.1669, 0.0543], ["Ga", 0.3338, 0.499, 0.053], ["Ga", 0.5003, 0.8337, 0.0539], ["Ga", 0.4995, 0.3331, 0.0541], ["Ga", 0.6657, 0.6666, 0.0534], ["Ga", 0.8305, 0.9994, 0.053], ["Ga", 0.6667, 0.1667, 0.0539], ["Ga", 0.8337, 0.5003, 0.053], ["Ga", 0.9987, 0.833, 0.0552], ["Ga", 0.9995, 0.3332, 0.0529], ["N", 0.0, 0.5, 0.0671], ["N", 0.1667, 0.8333, 0.0671], ["N", 0.0, 0.0, 0.0671], ["N", 0.1667, 0.3333, 0.0671], ["N", 0.3333, 0.6667, 0.0671], ["N", 0.3333, 0.1667, 0.0671], ["N", 0.5, 0.5, 0.0671], ["N", 0.6667, 0.8333, 0.0671], ["N", 0.5, 0.0, 0.0671], ["N", 0.6667, 0.3333, 0.0671], ["N", 0.8333, 0.6667, 0.0671], ["N", 0.8333, 0.1667, 0.0671], ["Ga", 0.0, 0.5, 0.1077], ["Ga", 0.1667, 0.8333, 0.1077], ["Ga", 0.0, 0.0, 0.1077], ["Ga", 0.1667, 0.3333, 0.1077], ["Ga", 0.3333, 0.6667, 0.1077], ["Ga", 0.3333, 0.1667, 0.1077], ["Ga", 0.5, 0.5, 0.1077], ["Ga", 0.6667, 0.8333, 0.1077], ["Ga", 0.5, 0.0, 0.1077], ["Ga", 0.6667, 0.3333, 0.1077], ["Ga", 0.8333, 0.6667, 0.1077], ["Ga", 0.8333, 0.1667, 0.1077], ["N", 0.1667, 0.6667, 0.1209], ["N", 0.3333, 1.0, 0.1209], ["N", 0.1667, 0.1667, 0.1209], ["N", 0.3333, 0.5, 0.1209], ["N", 0.5, 0.8333, 0.1209], ["N", 0.5, 0.3333, 0.1209], ["N", 0.6667, 0.6667, 0.1209], ["N", 0.8333, 1.0, 0.1209], ["N", 0.6667, 0.1667, 0.1209], ["N", 0.8333, 0.5, 0.1209], ["N", 0.0, 0.8333, 0.1209], ["N", 1.0, 0.3333, 0.1209], ["Ga", 0.1667, 0.6667, 0.1615], ["Ga", 0.3333, 1.0, 0.1615], ["Ga", 0.1667, 0.1667, 0.1615], ["Ga", 0.3333, 0.5, 0.1615], ["Ga", 0.5, 0.8333, 0.1615], ["Ga", 0.5, 0.3333, 0.1615], ["Ga", 0.6667, 0.6667, 0.1615], ["Ga", 0.8333, 1.0, 0.1615], ["Ga", 0.6667, 0.1667, 0.1615], ["Ga", 0.8333, 0.5, 0.1615], ["Ga", 0.0, 0.8333, 0.1615], ["Ga", 1.0, 0.3333, 0.1615], ["N", 0.0, 0.5, 0.1748], ["N", 0.1667, 0.8333, 0.1748], ["N", 0.0, 0.0, 0.1748], ["N", 0.1667, 0.3333, 0.1748], ["N", 0.3333, 0.6667, 0.1748], ["N", 0.3333, 0.1667, 0.1748], ["N", 0.5, 0.5, 0.1748], ["N", 0.6667, 0.8333, 0.1748], ["N", 0.5, 0.0, 0.1748], ["N", 0.6667, 0.3333, 0.1748], ["N", 0.8333, 0.6667, 0.1748], ["N", 0.8333, 0.1667, 0.1748], ["Ga", 0.0, 0.5, 0.2153], ["Ga", 0.1667, 0.8333, 0.2153], ["Ga", 0.0, 0.0, 0.2153], ["Ga", 0.1667, 0.3333, 0.2153], ["Ga", 0.3333, 0.6667, 0.2153], ["Ga", 0.3333, 0.1667, 0.2153], ["Ga", 0.5, 0.5, 0.2153], ["Ga", 0.6667, 0.8333, 0.2153], ["Ga", 0.5, 0.0, 0.2153], ["Ga", 0.6667, 0.3333, 0.2153], ["Ga", 0.8333, 0.6667, 0.2153], ["Ga", 0.8333, 0.1667, 0.2153], ["N", 0.1667, 0.6667, 0.2286], ["N", 0.3333, 1.0, 0.2286], ["N", 0.1667, 0.1667, 0.2286], ["N", 0.3333, 0.5, 0.2286], ["N", 0.5, 0.8333, 0.2286], ["N", 0.5, 0.3333, 0.2286], ["N", 0.6667, 0.6667, 0.2286], ["N", 0.8333, 1.0, 0.2286], ["N", 0.6667, 0.1667, 0.2286], ["N", 0.8333, 0.5, 0.2286], ["N", 0.0, 0.8333, 0.2286], ["N", 1.0, 0.3333, 0.2286], ["H", 0.3333, 1.0, 0.2497], ["H", 0.1667, 0.1667, 0.2497], ["H", 0.3333, 0.5, 0.2497], ["H", 0.5, 0.8333, 0.2497], ["H", 0.6667, 0.6667, 0.2497], ["H", 0.6667, 0.1667, 0.2497], ["H", 0.8333, 0.5, 0.2497], ["H", 0.0, 0.8333, 0.2497], ["H", 1.0, 0.3333, 0.2497], ["Ge", 0.9109, 0.7857, 0.7816], ["Ge", 0.4327, 0.2912, 0.7267], ["B", 0.9616, 0.8487, 0.9527], ["O", 0.6552, 0.1005, 0.8204], ["B", 0.6726, 0.0391, 0.8435], ["O", 0.0023, 0.9771, 0.7009], ["O", 0.3667, 0.6917, 0.62], ["O", 0.7716, 0.7248, 0.8497], ["O", 0.0177, 0.3584, 0.7556], ["O", 0.6528, 0.1599, 0.9123], ["O", 0.0651, 0.4414, 0.9199], ["O", 0.1884, 0.8468, 0.6175], ["O", 0.9747, 0.3023, 0.6669], ["B", 0.4571, 0.8245, 0.7248], ["B", 0.9227, 0.5319, 0.7743], ["B", 0.4703, 0.7169, 0.9504], ["Ge", 0.754, 0.8565, 0.8664], ["O", 0.6385, 0.0675, 0.8687], ["O", 0.9021, 0.6751, 0.7059], ["O", 0.1296, 0.1657, 0.8576], ["Ge", 0.1626, 0.1537, 0.9494], ["O", 0.3239, 0.0073, 0.6669], ["Ge", 0.9136, 0.3776, 0.6433], ["O", 0.1329, 0.5712, 0.8404], ["Ge", 0.6447, 0.1586, 0.9479], ["O", 0.5721, 0.3791, 0.9205], ["O", 0.2803, 0.5056, 0.7947], ["O", 0.1221, 0.3486, 0.8817], ["B", 0.4009, 0.6292, 0.7987], ["O", 0.4386, 0.5279, 0.695], ["O", 0.9703, 0.4425, 0.8756], ["O", 0.2887, 0.1442, 0.6183], ["O", 0.01, 0.9862, 0.9634], ["O", 0.8254, 0.2721, 0.6156], ["B", 0.4171, 0.112, 0.7706], ["B", 0.055, 0.4133, 0.8923], ["Ge", 0.0179, 0.8434, 0.7169], ["O", 0.0528, 0.3195, 0.8029], ["O", 0.0118, 0.4322, 0.7091], ["O", 0.1343, 0.2812, 0.963], ["O", 0.1471, 0.9385, 0.8792], ["O", 0.9568, 0.801, 0.6571], ["B", 0.9888, 0.7222, 0.9156], ["O", 0.0831, 0.2637, 0.7054], ["O", 0.5001, 0.7002, 0.66], ["O", 0.1791, 0.1618, 0.659], ["O", 0.1888, 0.7119, 0.6666], ["O", 0.662, 0.4492, 0.8758], ["B", 0.5047, 0.7356, 0.6328], ["O", 0.3879, 0.6831, 0.7299], ["O", 0.9992, 0.8669, 0.7516], ["O", 0.4107, 0.7251, 0.8178], ["O", 0.2659, 0.5103, 0.6642], ["B", 0.1565, 0.3001, 0.8588], ["Ge", 0.2041, 0.9578, 0.8043], ["O", 0.0363, 0.8447, 0.931], ["O", 0.4805, 0.035, 0.6182], ["O", 0.2307, 0.3846, 0.8371], ["O", 0.8974, 0.9587, 0.8881], ["O", 0.5744, 0.3797, 0.7046], ["O", 0.8718, 0.6125, 0.7845], ["O", 0.0711, 0.5085, 0.6225], ["O", 0.5418, 0.4733, 0.963], ["O", 0.7304, 0.9554, 0.8409], ["Ge", 0.3097, 0.9889, 0.8641], ["O", 0.4116, 0.4167, 0.7456], ["O", 0.1853, 0.8604, 0.7156], ["O", 0.0535, 0.6466, 0.9171], ["O", 0.8753, 0.6868, 0.8994], ["O", 0.4533, 0.6688, 0.9236], ["Ge", 0.8097, 0.6084, 0.8671], ["Ge", 0.4697, 0.5802, 0.73], ["Ge", 0.2805, 0.8618, 0.6873], ["O", 0.2792, 0.0656, 0.7751], ["O", 0.305, 0.0606, 0.8321], ["B", 0.59, 0.4622, 0.8982], ["O", 0.875, 0.4904, 0.6603], ["Ge", 0.0774, 0.0482, 0.8853], ["O", 0.4847, 0.4711, 0.6187], ["O", 0.321, 0.8383, 0.8591], ["O", 0.5, 0.0186, 0.9626], ["O", 0.0085, 0.5313, 0.9604], ["B", 0.62, 0.1033, 0.7939], ["O", 0.632, 0.366, 0.6188], ["O", 0.4335, 0.879, 0.7013], ["O", 0.1664, 0.2781, 0.6184], ["O", 0.6018, 0.7856, 0.9619], ["O", 0.4484, 0.0967, 0.8857], ["O", 0.1587, 0.1506, 0.9141], ["O", 0.9573, 0.533, 0.7469], ["B", 0.5405, 0.398, 0.6307], ["O", 0.7179, 0.148, 0.773], ["O", 0.85, 0.6911, 0.6168], ["B", 0.2053, 0.1981, 0.6324], ["Ge", 0.2194, 0.6111, 0.6436], ["O", 0.4894, 0.1998, 0.749], ["B", 0.0428, 0.5382, 0.9335], ["O", 0.9333, 0.5956, 0.8468], ["B", 0.0106, 0.5351, 0.8543], ["O", 0.275, 0.1668, 0.7131], ["B", 0.0201, 0.3311, 0.694], ["O", 0.9786, 0.9472, 0.6189], ["B", 0.5801, 0.4279, 0.678], ["B", 0.9951, 0.4393, 0.7369], ["O", 0.6122, 0.7939, 0.8888], ["B", 0.5752, 0.3915, 0.9485], ["O", 0.4943, 0.3454, 0.6576], ["B", 0.5777, 0.1073, 0.8885], ["O", 0.6779, 0.5626, 0.6706], ["O", 0.3481, 0.6841, 0.9634], ["O", 0.8018, 0.1879, 0.9616], ["O", 0.857, 0.7352, 0.9644], ["O", 0.0254, 0.8992, 0.807], ["B", 0.4025, 0.5798, 0.6731], ["O", 0.5073, 0.6593, 0.7809], ["O", 0.6319, 0.3132, 0.9619], ["Ge", 0.6661, 0.0964, 0.7386], ["O", 0.9369, 0.4437, 0.7924], ["Ge", 0.1331, 0.1465, 0.6936], ["Ge", 0.3212, 0.0041, 0.631], ["Ge", 0.2656, 0.7342, 0.8296], ["B", 0.6382, 0.7156, 0.7699], ["B", 0.0, 0.3706, 0.7833], ["O", 0.2119, 0.802, 0.8025], ["O", 0.5463, 0.5563, 0.8965], ["O", 0.6431, 0.6913, 0.7419], ["B", 0.5403, 0.6732, 0.9037], ["O", 0.5552, 0.915, 0.7434], ["O", 0.7425, 0.1853, 0.7109], ["O", 0.4838, 0.0663, 0.7881], ["O", 0.754, 0.7851, 0.7857], ["Ge", 0.857, 0.6324, 0.671], ["B", 0.1868, 0.4024, 0.8121], ["O", 0.307, 0.152, 0.9628], ["O", 0.6208, 0.8088, 0.6187], ["B", 0.93, 0.8167, 0.6296]]}, "structure_after_r2scan": {"lattice_angstrom": [[9.567, 5.524, 0.0], [-9.567, 5.524, 0.0], [0.0, 0.0, 48.245]], "sites_fractional": [["Ga", 0.0066, 0.4997, 0.5814], ["Ga", 0.1673, 0.8357, 0.5803], ["Ga", 0.9964, 0.9916, 0.5824], ["Ga", 0.1707, 0.326, 0.5822], ["Ga", 0.3392, 0.671, 0.5795], ["Ga", 0.3305, 0.1667, 0.5786], ["Ga", 0.503, 0.4989, 0.5815], ["Ga", 0.665, 0.8337, 0.5814], ["Ga", 0.4997, 0.005, 0.5811], ["Ga", 0.6643, 0.3342, 0.5835], ["Ga", 0.8351, 0.6673, 0.5804], ["Ga", 0.8351, 0.1786, 0.5835], ["N", 0.1695, 0.6672, 0.5687], ["N", 0.3331, 0.0017, 0.5668], ["N", 0.1606, 0.1587, 0.5671], ["N", 0.334, 0.4999, 0.5692], ["N", 0.501, 0.8385, 0.5676], ["N", 0.498, 0.3318, 0.5671], ["N", 0.6673, 0.6679, 0.568], ["N", 0.8329, 0.0057, 0.5708], ["N", 0.6679, 0.1707, 0.5687], ["N", 0.8376, 0.4981, 0.5695], ["N", 0.0013, 0.8316, 0.5665], ["N", 0.0078, 0.3349, 0.569], ["Ga", 0.1667, 0.6668, 0.5277], ["Ga", 0.3335, 0.0004, 0.5271], ["Ga", 0.1653, 0.1651, 0.5274], ["Ga", 0.3334, 0.4992, 0.5282], ["Ga", 0.5006, 0.8348, 0.5274], ["Ga", 0.5002, 0.3332, 0.5274], ["Ga", 0.6666, 0.6667, 0.5278], ["Ga", 0.8337, 0.0015, 0.529], ["Ga", 0.6669, 0.1676, 0.5283], ["Ga", 0.8335, 0.4993, 0.5284], ["Ga", 0.0004, 0.8337, 0.5272], ["Ga", 0.0011, 0.333, 0.5282], ["N", 0.0, 0.5, 0.5145], ["N", 0.1667, 0.8333, 0.5145], ["N", 0.0, 0.0, 0.5145], ["N", 0.1667, 0.3333, 0.5145], ["N", 0.3333, 0.6667, 0.5145], ["N", 0.3333, 0.1667, 0.5145], ["N", 0.5, 0.5, 0.5145], ["N", 0.6667, 0.8333, 0.5145], ["N", 0.5, 0.0, 0.5145], ["N", 0.6667, 0.3333, 0.5145], ["N", 0.8333, 0.6667, 0.5145], ["N", 0.8333, 0.1667, 0.5145], ["Ga", 0.0, 0.5, 0.4739], ["Ga", 0.1667, 0.8333, 0.4739], ["Ga", 0.0, 0.0, 0.4739], ["Ga", 0.1667, 0.3333, 0.4739], ["Ga", 0.3333, 0.6667, 0.4739], ["Ga", 0.3333, 0.1667, 0.4739], ["Ga", 0.5, 0.5, 0.4739], ["Ga", 0.6667, 0.8333, 0.4739], ["Ga", 0.5, 0.0, 0.4739], ["Ga", 0.6667, 0.3333, 0.4739], ["Ga", 0.8333, 0.6667, 0.4739], ["Ga", 0.8333, 0.1667, 0.4739], ["N", 0.1667, 0.6667, 0.4606], ["N", 0.3333, 1.0, 0.4606], ["N", 0.1667, 0.1667, 0.4606], ["N", 0.3333, 0.5, 0.4606], ["N", 0.5, 0.8333, 0.4606], ["N", 0.5, 0.3333, 0.4606], ["N", 0.6667, 0.6667, 0.4606], ["N", 0.8333, 1.0, 0.4606], ["N", 0.6667, 0.1667, 0.4606], ["N", 0.8333, 0.5, 0.4606], ["N", 0.0, 0.8333, 0.4606], ["N", 1.0, 0.3333, 0.4606], ["Ga", 0.1667, 0.6667, 0.4201], ["Ga", 0.3333, 1.0, 0.4201], ["Ga", 0.1667, 0.1667, 0.4201], ["Ga", 0.3333, 0.5, 0.4201], ["Ga", 0.5, 0.8333, 0.4201], ["Ga", 0.5, 0.3333, 0.4201], ["Ga", 0.6667, 0.6667, 0.4201], ["Ga", 0.8333, 1.0, 0.4201], ["Ga", 0.6667, 0.1667, 0.4201], ["Ga", 0.8333, 0.5, 0.4201], ["Ga", 0.0, 0.8333, 0.4201], ["Ga", 1.0, 0.3333, 0.4201], ["N", 0.0, 0.5, 0.4068], ["N", 0.1667, 0.8333, 0.4068], ["N", 0.0, 0.0, 0.4068], ["N", 0.1667, 0.3333, 0.4068], ["N", 0.3333, 0.6667, 0.4068], ["N", 0.3333, 0.1667, 0.4068], ["N", 0.5, 0.5, 0.4068], ["N", 0.6667, 0.8333, 0.4068], ["N", 0.5, 0.0, 0.4068], ["N", 0.6667, 0.3333, 0.4068], ["N", 0.8333, 0.6667, 0.4068], ["N", 0.8333, 0.1667, 0.4068], ["Ga", 0.0, 0.5, 0.3662], ["Ga", 0.1667, 0.8333, 0.3662], ["Ga", 0.0, 0.0, 0.3662], ["Ga", 0.1667, 0.3333, 0.3662], ["Ga", 0.3333, 0.6667, 0.3662], ["Ga", 0.3333, 0.1667, 0.3662], ["Ga", 0.5, 0.5, 0.3662], ["Ga", 0.6667, 0.8333, 0.3662], ["Ga", 0.5, 0.0, 0.3662], ["Ga", 0.6667, 0.3333, 0.3662], ["Ga", 0.8333, 0.6667, 0.3662], ["Ga", 0.8333, 0.1667, 0.3662], ["N", 0.1667, 0.6667, 0.353], ["N", 0.3333, 1.0, 0.353], ["N", 0.1667, 0.1667, 0.353], ["N", 0.3333, 0.5, 0.353], ["N", 0.5, 0.8333, 0.353], ["N", 0.5, 0.3333, 0.353], ["N", 0.6667, 0.6667, 0.353], ["N", 0.8333, 1.0, 0.353], ["N", 0.6667, 0.1667, 0.353], ["N", 0.8333, 0.5, 0.353], ["N", 0.0, 0.8333, 0.353], ["N", 1.0, 0.3333, 0.353], ["H", 0.3333, 1.0, 0.3318], ["H", 0.1667, 0.1667, 0.3318], ["H", 0.3333, 0.5, 0.3318], ["H", 0.5, 0.8333, 0.3318], ["H", 0.6667, 0.6667, 0.3318], ["H", 0.6667, 0.1667, 0.3318], ["H", 0.8333, 0.5, 0.3318], ["H", 0.0, 0.8333, 0.3318], ["H", 1.0, 0.3333, 0.3318], ["Ga", 0.9998, 0.4991, 0.9968], ["Ga", 0.1674, 0.8317, 0.0066], ["Ga", 0.9975, 0.0006, 0.0026], ["Ga", 0.1653, 0.3309, 0.9997], ["Ga", 0.3367, 0.6683, 0.9998], ["Ga", 0.3315, 0.1657, 0.0011], ["Ga", 0.5038, 0.4967, 0.9995], ["Ga", 0.6571, 0.8276, 0.9981], ["Ga", 0.5013, 0.0, 0.9998], ["Ga", 0.6631, 0.3332, 0.0018], ["Ga", 0.8322, 0.6723, 0.9994], ["Ga", 0.831, 0.17, 0.9989], ["N", 0.1658, 0.6633, 0.013], ["N", 0.3338, 0.9994, 0.0136], ["N", 0.1644, 0.1646, 0.0147], ["N", 0.3353, 0.4979, 0.0121], ["N", 0.4987, 0.8356, 0.0143], ["N", 0.4969, 0.3296, 0.0147], ["N", 0.6656, 0.6667, 0.0134], ["N", 0.8275, 0.9982, 0.0115], ["N", 0.6655, 0.1685, 0.0142], ["N", 0.834, 0.5035, 0.0114], ["N", 0.0015, 0.8345, 0.0146], ["N", 0.9999, 0.3354, 0.0124], ["Ga", 0.1666, 0.664, 0.054], ["Ga", 0.3355, 0.0016, 0.0544], ["Ga", 0.1668, 0.1672, 0.0544], ["Ga", 0.334, 0.4993, 0.053], ["Ga", 0.5003, 0.8339, 0.0538], ["Ga", 0.4998, 0.3334, 0.0543], ["Ga", 0.6661, 0.6669, 0.0534], ["Ga", 0.8309, 0.9996, 0.053], ["Ga", 0.6666, 0.1667, 0.054], ["Ga", 0.8341, 0.5009, 0.0528], ["Ga", 0.9989, 0.8332, 0.055], ["Ga", 0.9999, 0.3336, 0.053], ["N", 0.0, 0.5, 0.0671], ["N", 0.1667, 0.8333, 0.0671], ["N", 0.0, 0.0, 0.0671], ["N", 0.1667, 0.3333, 0.0671], ["N", 0.3333, 0.6667, 0.0671], ["N", 0.3333, 0.1667, 0.0671], ["N", 0.5, 0.5, 0.0671], ["N", 0.6667, 0.8333, 0.0671], ["N", 0.5, 0.0, 0.0671], ["N", 0.6667, 0.3333, 0.0671], ["N", 0.8333, 0.6667, 0.0671], ["N", 0.8333, 0.1667, 0.0671], ["Ga", 0.0, 0.5, 0.1077], ["Ga", 0.1667, 0.8333, 0.1077], ["Ga", 0.0, 0.0, 0.1077], ["Ga", 0.1667, 0.3333, 0.1077], ["Ga", 0.3333, 0.6667, 0.1077], ["Ga", 0.3333, 0.1667, 0.1077], ["Ga", 0.5, 0.5, 0.1077], ["Ga", 0.6667, 0.8333, 0.1077], ["Ga", 0.5, 0.0, 0.1077], ["Ga", 0.6667, 0.3333, 0.1077], ["Ga", 0.8333, 0.6667, 0.1077], ["Ga", 0.8333, 0.1667, 0.1077], ["N", 0.1667, 0.6667, 0.1209], ["N", 0.3333, 1.0, 0.1209], ["N", 0.1667, 0.1667, 0.1209], ["N", 0.3333, 0.5, 0.1209], ["N", 0.5, 0.8333, 0.1209], ["N", 0.5, 0.3333, 0.1209], ["N", 0.6667, 0.6667, 0.1209], ["N", 0.8333, 1.0, 0.1209], ["N", 0.6667, 0.1667, 0.1209], ["N", 0.8333, 0.5, 0.1209], ["N", 0.0, 0.8333, 0.1209], ["N", 1.0, 0.3333, 0.1209], ["Ga", 0.1667, 0.6667, 0.1615], ["Ga", 0.3333, 1.0, 0.1615], ["Ga", 0.1667, 0.1667, 0.1615], ["Ga", 0.3333, 0.5, 0.1615], ["Ga", 0.5, 0.8333, 0.1615], ["Ga", 0.5, 0.3333, 0.1615], ["Ga", 0.6667, 0.6667, 0.1615], ["Ga", 0.8333, 1.0, 0.1615], ["Ga", 0.6667, 0.1667, 0.1615], ["Ga", 0.8333, 0.5, 0.1615], ["Ga", 0.0, 0.8333, 0.1615], ["Ga", 1.0, 0.3333, 0.1615], ["N", 0.0, 0.5, 0.1748], ["N", 0.1667, 0.8333, 0.1748], ["N", 0.0, 0.0, 0.1748], ["N", 0.1667, 0.3333, 0.1748], ["N", 0.3333, 0.6667, 0.1748], ["N", 0.3333, 0.1667, 0.1748], ["N", 0.5, 0.5, 0.1748], ["N", 0.6667, 0.8333, 0.1748], ["N", 0.5, 0.0, 0.1748], ["N", 0.6667, 0.3333, 0.1748], ["N", 0.8333, 0.6667, 0.1748], ["N", 0.8333, 0.1667, 0.1748], ["Ga", 0.0, 0.5, 0.2153], ["Ga", 0.1667, 0.8333, 0.2153], ["Ga", 0.0, 0.0, 0.2153], ["Ga", 0.1667, 0.3333, 0.2153], ["Ga", 0.3333, 0.6667, 0.2153], ["Ga", 0.3333, 0.1667, 0.2153], ["Ga", 0.5, 0.5, 0.2153], ["Ga", 0.6667, 0.8333, 0.2153], ["Ga", 0.5, 0.0, 0.2153], ["Ga", 0.6667, 0.3333, 0.2153], ["Ga", 0.8333, 0.6667, 0.2153], ["Ga", 0.8333, 0.1667, 0.2153], ["N", 0.1667, 0.6667, 0.2286], ["N", 0.3333, 1.0, 0.2286], ["N", 0.1667, 0.1667, 0.2286], ["N", 0.3333, 0.5, 0.2286], ["N", 0.5, 0.8333, 0.2286], ["N", 0.5, 0.3333, 0.2286], ["N", 0.6667, 0.6667, 0.2286], ["N", 0.8333, 1.0, 0.2286], ["N", 0.6667, 0.1667, 0.2286], ["N", 0.8333, 0.5, 0.2286], ["N", 0.0, 0.8333, 0.2286], ["N", 1.0, 0.3333, 0.2286], ["H", 0.3333, 1.0, 0.2497], ["H", 0.1667, 0.1667, 0.2497], ["H", 0.3333, 0.5, 0.2497], ["H", 0.5, 0.8333, 0.2497], ["H", 0.6667, 0.6667, 0.2497], ["H", 0.6667, 0.1667, 0.2497], ["H", 0.8333, 0.5, 0.2497], ["H", 0.0, 0.8333, 0.2497], ["H", 1.0, 0.3333, 0.2497], ["Ge", 0.9222, 0.7915, 0.782], ["Ge", 0.4407, 0.2924, 0.7264], ["B", 0.975, 0.8549, 0.9536], ["O", 0.6415, 0.0908, 0.8233], ["B", 0.6857, 0.0454, 0.8453], ["O", 0.0078, 0.9802, 0.7009], ["O", 0.3713, 0.6953, 0.6202], ["O", 0.7946, 0.7414, 0.8519], ["O", 0.0209, 0.3545, 0.7563], ["O", 0.6689, 0.1808, 0.9131], ["O", 0.0698, 0.4382, 0.9196], ["O", 0.1933, 0.8465, 0.618], ["O", 0.9851, 0.3019, 0.6679], ["B", 0.4632, 0.8217, 0.7271], ["B", 0.9394, 0.539, 0.7748], ["B", 0.4769, 0.7161, 0.9502], ["Ge", 0.7737, 0.872, 0.8681], ["O", 0.6714, 0.0847, 0.8712], ["O", 0.9048, 0.6754, 0.7064], ["O", 0.1531, 0.1735, 0.8574], ["Ge", 0.1729, 0.1608, 0.9495], ["O", 0.3381, 0.0075, 0.6674], ["Ge", 0.9226, 0.3757, 0.6443], ["O", 0.1528, 0.5835, 0.841], ["Ge", 0.6522, 0.1658, 0.9483], ["O", 0.5772, 0.3854, 0.9208], ["O", 0.2807, 0.5126, 0.795], ["O", 0.1223, 0.3432, 0.8811], ["B", 0.4081, 0.6299, 0.7988], ["O", 0.4573, 0.5423, 0.6951], ["O", 0.9841, 0.4525, 0.8751], ["O", 0.2959, 0.1434, 0.6185], ["O", 0.0186, 0.9934, 0.9631], ["O", 0.8334, 0.2685, 0.6169], ["B", 0.429, 0.118, 0.7701], ["B", 0.0615, 0.414, 0.8918], ["Ge", 0.0204, 0.8449, 0.7169], ["O", 0.0586, 0.3199, 0.8039], ["O", 0.0255, 0.4352, 0.7098], ["O", 0.1417, 0.2864, 0.963], ["O", 0.1703, 0.9495, 0.8804], ["O", 0.9684, 0.7986, 0.6573], ["B", 0.0178, 0.7338, 0.9174], ["O", 0.1026, 0.2712, 0.7057], ["O", 0.5067, 0.7119, 0.6603], ["O", 0.1828, 0.1554, 0.6588], ["O", 0.1986, 0.7139, 0.6679], ["O", 0.6966, 0.4653, 0.8785], ["B", 0.51, 0.7424, 0.6328], ["O", 0.3915, 0.6799, 0.7317], ["O", 0.9992, 0.8723, 0.7513], ["O", 0.4251, 0.7343, 0.8163], ["O", 0.2773, 0.5144, 0.6647], ["B", 0.1682, 0.3037, 0.8586], ["Ge", 0.2168, 0.9667, 0.8042], ["O", 0.064, 0.8478, 0.9352], ["O", 0.4849, 0.0313, 0.6181], ["O", 0.2409, 0.3914, 0.8372], ["O", 0.9193, 0.9764, 0.889], ["O", 0.5833, 0.3856, 0.7046], ["O", 0.8917, 0.6218, 0.7851], ["O", 0.0778, 0.5091, 0.6236], ["O", 0.546, 0.4773, 0.9635], ["O", 0.7452, 0.9637, 0.8416], ["Ge", 0.3301, 0.001, 0.8636], ["O", 0.4117, 0.4136, 0.7449], ["O", 0.1874, 0.8621, 0.716], ["O", 0.078, 0.6535, 0.9173], ["O", 0.9085, 0.7106, 0.9009], ["O", 0.4664, 0.668, 0.9235], ["Ge", 0.8379, 0.6288, 0.8691], ["Ge", 0.4767, 0.5801, 0.7307], ["Ge", 0.2883, 0.8638, 0.6888], ["O", 0.2909, 0.0721, 0.7747], ["O", 0.3178, 0.07, 0.8319], ["B", 0.6172, 0.4777, 0.8993], ["O", 0.8816, 0.486, 0.6617], ["Ge", 0.0988, 0.0587, 0.8854], ["O", 0.4922, 0.4752, 0.6188], ["O", 0.3447, 0.8528, 0.8582], ["O", 0.5083, 0.0215, 0.9622], ["O", 0.0144, 0.5317, 0.96], ["B", 0.6239, 0.0967, 0.7958], ["O", 0.6321, 0.3613, 0.6191], ["O", 0.4378, 0.8828, 0.7051], ["O", 0.1741, 0.278, 0.6186], ["O", 0.6072, 0.7907, 0.962], ["O", 0.4726, 0.1127, 0.8839], ["O", 0.1793, 0.1609, 0.9143], ["O", 0.9788, 0.5422, 0.7477], ["B", 0.5442, 0.3987, 0.6309], ["O", 0.7303, 0.1318, 0.777], ["O", 0.8579, 0.6898, 0.6172], ["B", 0.2115, 0.1964, 0.6324], ["Ge", 0.2268, 0.6132, 0.6445], ["O", 0.5015, 0.2073, 0.7489], ["B", 0.0549, 0.5394, 0.9333], ["O", 0.9613, 0.6197, 0.8481], ["B", 0.0313, 0.5504, 0.8547], ["O", 0.287, 0.1654, 0.7118], ["B", 0.0338, 0.3338, 0.6948], ["O", 0.9855, 0.9458, 0.6192], ["B", 0.5867, 0.4309, 0.6779], ["B", 0.0078, 0.4421, 0.7376], ["O", 0.6342, 0.8139, 0.8912], ["B", 0.5789, 0.3955, 0.9488], ["O", 0.4972, 0.3483, 0.6579], ["B", 0.6007, 0.124, 0.8887], ["O", 0.6871, 0.5627, 0.6695], ["O", 0.3522, 0.6781, 0.9628], ["O", 0.8088, 0.1956, 0.9623], ["O", 0.8624, 0.7441, 0.9642], ["O", 0.0381, 0.9082, 0.8069], ["B", 0.4143, 0.5892, 0.6735], ["O", 0.5144, 0.6425, 0.7828], ["O", 0.6345, 0.3164, 0.9623], ["Ge", 0.6906, 0.0849, 0.742], ["O", 0.9445, 0.445, 0.7928], ["Ge", 0.1427, 0.1476, 0.6935], ["Ge", 0.3276, 0.0026, 0.6316], ["Ge", 0.2826, 0.7456, 0.829], ["B", 0.6453, 0.7075, 0.7714], ["B", 0.0052, 0.3693, 0.784], ["O", 0.2245, 0.8109, 0.8024], ["O", 0.591, 0.5845, 0.8969], ["O", 0.6493, 0.6871, 0.7432], ["B", 0.565, 0.6885, 0.9047], ["O", 0.5676, 0.9065, 0.7454], ["O", 0.7755, 0.1751, 0.715], ["O", 0.4944, 0.0696, 0.7872], ["O", 0.7607, 0.7799, 0.7873], ["Ge", 0.8654, 0.6305, 0.6714], ["B", 0.1926, 0.4072, 0.8125], ["O", 0.3169, 0.1601, 0.9634], ["O", 0.6255, 0.8125, 0.6184], ["B", 0.9389, 0.8156, 0.63]]}, "definitions": "The barrier for holes is the channel's valence edge less the insulator's, and that for electrons is the insulator's conduction edge less the channel's. By our own rule, the glass's valence edge passes over one filled level for every 20 anions, which in oxides usually puts it 0.2 to 0.7 eV under the highest, and with nitrogen can put it further. Its conduction edge passes over up to as many empty levels that are spread over fewer than ten atoms.", "run_times": ["r²SCAN and HSE06 on the channel's crystal (4 atoms): 11 s on 16 vCPUs (Intel Xeon).", "melt, quench and vibrations of the glass with PET-MAD, 6 runs (127 atoms): 1,217 to 2,558 s each on 4 vCPUs (AMD EPYC, Intel Xeon).", "r²SCAN relaxation of the glass in the DFT code, 6 runs (127 atoms): 387 to 857 s each on 16 vCPUs (Intel Xeon).", "levels of the glass in the DFT code, once with HSE06 and twice with dielectric-dependent PBE0, 6 runs (127 atoms): 443 to 646 s each on 16 vCPUs (Intel Xeon).", "melt and quench of the insulator on the channel with PET-MAD, 10 runs (304 atoms): 1,016 to 1,918 s each on 16 vCPUs (AMD EPYC).", "r²SCAN relaxation of the stack in the DFT code, 10 runs (394 atoms): 383 to 2,064 s each on 16 vCPUs (Intel Xeon)."]}